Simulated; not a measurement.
{"formula": "TaTe2", "space_group": "C2/m", "property": "Bader charges", "method": {"name": "r²SCAN+rVV10, with Bader's analysis of the density", "program": "our DFT code", "known_error": "In our tests on over 100 crystals, our DFT code's and VASP's mean charges of an element differed by 0.01 e in the median, and by about 0.3 e at most, in perchlorates, where our DFT code's match a calculation with all the electrons."}, "notes": ["Sites are numbered by element in the order of the structure's list, and are given only where an element's atoms differ by 0.05 e or more.", "A Bader charge is not an oxidation state: in a salt it's usually smaller, and in an alloy it also counts how the atoms share the space.", "Our own script averages the atoms' charges, and gives any maximum of the density on a bond between two like atoms of a non-metal or metalloid to those atoms.", "Electrons between the atoms, as in an electride, count as an atom's unless the density has a maximum there.", "The values leave out spin–orbit coupling.", "The remaining notes are on the crystal's structure and ground state.", "A crystal with this formula and space group has been made, but this one began from another, predicted structure, and needn't have the same arrangement of atoms."], "caution": "The crystal's structure or ground state is in some doubt; see the notes after the results.", "values": {"mean_charges_e": {"Ta": 1.25, "Te": -0.62}, "charges_of_unlike_sites_e": {"Te1": -0.65, "Te2": -0.59}, "mean_basin_volumes_Å3": {"Ta": 15.6, "Te": 33.5}}, "structure": {"cell": {"a": 13.166, "b": 3.659, "c": 7.365, "beta": 111.23}, "sites": [["Ta", "4i", 0.1179, 0, 0.0509], ["Te", "4i", 0.2148, 0, 0.7574], ["Te", "4i", 0.4746, 0, 0.7561]], "relaxed_in": "r²SCAN+rVV10", "starting_structure": "a calculated one from the Alexandria database"}, "ground_state": {"method": "r²SCAN+rVV10", "program": "our DFT code", "energy_above_hull_meV_per_atom": 35, "magnetic_order": "none"}, "notes_on_the_results": {"notes": ["The remaining notes are on the crystal's structure and ground state.", "The crystal lies 35 meV per atom above another structure of this formula, one from the Materials Project in space group C2/m too but with its atoms arranged differently.", "The ground state's bands, in r²SCAN+rVV10, touch or overlap only slightly, and that functional can close a real gap."]}, "run_times": {"this_property": ["Our DFT code, r²SCAN+rVV10 single point with Bader charges (6 atoms, 225 k-points): 25 s on 4 vCPUs (AMD EPYC)."]}}